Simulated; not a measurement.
{"material": "R-3m PtCoO₂(0001) on Fm-3m Pt(111)", "family": "joints between two conductors", "design": {"substrate": "Pt", "film": "PtCoO2", "fit": 1}, "method": "One abrupt interface between two stoichiometric slabs in vacuum, at 0 K, with the film strained to the substrate. Indices are on the axes of each space group's standard setting. Each crystal was relaxed beforehand in r²SCAN+rVV10 in VASP. The learned potential PET-MAD ranked its faces and endings, and with D3 chose the arrangement, and but for magnetic metals and some other magnets set the film's thinning and inner displacements and each slab's far face, which DFT holds as they are. r²SCAN+rVV10 in our DFT code (PAW, 480 eV, dipole correction) relaxed up to 6 Å on each side of the interface, and the same atoms of each slab alone, for up to three pairs of endings. The values are those of the pair with the highest work of separation less the cost of its two cuts, which is the potential's less what the bare slabs gain in DFT.", "check_against_measurements": {"summary": "The works were compared with published values for 30 pairs. The 6 pairs of solid elements, whose values rest on estimated surface energies, were 0.27 J/m² off (root mean square), but the 24 of a metal on a carbide, nitride or boride, mostly measured as liquid drops and then raised by 28% (the median by which the solid metals' calculated surface energies exceed their liquids' measured surface tensions), were 1.3 J/m² too high on average, and their differences hardly beat predicting none (1.15 against 1.26 J/m²). The work functions of 41 faces, nearly all of elements, were 0.31 eV off, and 0.11 eV too low on average. Works between other compounds, and the distance, are unchecked. About a fifth of the library was added after this comparison: most of its magnets, ordered alloys and semimetals, every crystal of over 24 atoms, and those with Pr, Nd or a noble gas.", "properties": {"work of separation": {"bar": "missed, with an error in a change of 1.18 J/m², against a bar of 0.45 and 1.44 for predicting no change", "least_change_taken_as_resolved": "1.45 J/m²"}, "contact potential": {"bar": "missed, with an error in a change of 0.41 eV, against a bar of 0.30 and 0.82 for predicting no change", "least_change_taken_as_resolved": "0.45 eV"}}}, "warnings": ["Nothing tests how far the two crystals would react in time, or whether this interface could be grown. Other faces, endings or oxygen contents can give very different values."], "substrate": {"formula": "Pt", "space_group": "Fm-3m", "lattice_lengths_A": [3.935, 3.935, 3.935], "face": "(111)", "cells_in_the_ending": 1, "outer_planes_before_relaxing": "Pt, Pt at 2.3 Å", "bare_work_function_eV": 5.84}, "film": {"formula": "PtCoO2", "space_group": "R-3m", "lattice_lengths_A": [2.815, 2.815, 17.819], "face": "(0001)", "cells_in_the_ending": 1, "outer_planes_before_relaxing": "Pt, O at 2.0 Å, Co at 3.0 Å", "on_the_relaxed_bare_face": "each element's outermost atom lies at a depth of 0.0 Å for Pt, 2.1 Å for O and 3.0 Å for Co", "note": "The lattice lengths are the unstrained crystal's, and the bare levels the strained film's.", "bare_work_function_eV": 5.38}, "fit": "1 cell of PtCoO₂(0001) on 1 of Pt(111), with [11-20] along [10-1], in 6.7 Å² and 14 atoms; the film is strained by −1.2% and −1.2% in the plane and +0.6% along its normal", "values": {"work_of_separation_J_per_m2": 5.24, "shortest_distance_across_A": 2.78, "contact_potential_eV": -0.46}, "standard_errors": {}, "definitions": {"work_of_separation_J_per_m2": "The energy to part the interface into two relaxed slabs, with the film still strained.", "shortest_distance_across_A": "The shortest distance between an atom of the substrate and one of the film.", "contact_potential_eV": "The film's work function less the substrate's, on the bare faces that join."}, "search": ["the learned potential PET-MAD, with D3's dispersion, relaxed 32 placings of 2 pairs of endings, and has a work of separation of 5.07 J/m² for this one", "PtCoO₂ ends, before relaxing and in one cell of its face, in Pt, O at 2.0 Å, Co at 3.0 Å"], "other_endings": [], "bonding": "shortest distance across 2.78 Å (Pt–Pt, the film's atom first); contacts within 1.17 times their covalent radii and 0.7 Å of both atoms' shortest: Pt–Pt 44.7 per nm² at 2.78–2.79 Å", "structure": {"cell_A": [[2.783, 0.0, 0.0], [-1.391, 2.41, 0.0], [0.0, 0.0, 38.4]], "symbols": "Pt Pt Pt Pt Pt Pt O Co O Pt O Co O Pt", "substrate_atoms": 6, "positions_from_the_learned_potential_A": [[1.39, 0.81, 7.46], [0.0, 1.61, 9.75], [2.78, -0.0, 12.01], [1.39, 0.8, 14.26], [-0.01, 1.6, 16.53], [-1.38, 2.41, 18.8], [0.07, 0.04, 30.94], [1.46, 0.84, 30.05], [0.07, 1.64, 29.04], [0.06, 1.64, 27.07], [0.07, 1.64, 25.07], [0.07, 0.03, 24.09], [1.46, 0.84, 23.13], [1.49, 0.86, 21.07]], "relaxed_positions_A": [[1.39, 0.81, 7.46], [0.0, 1.61, 9.75], [2.78, 0.0, 12.01], [1.39, 0.81, 14.25], [0.01, 1.62, 16.51], [-1.37, 2.43, 18.78], [0.06, 0.04, 30.94], [1.45, 0.84, 30.06], [0.06, 1.65, 29.05], [0.06, 1.64, 27.08], [0.06, 1.64, 25.07], [0.05, 0.03, 24.09], [1.45, 0.84, 23.11], [1.42, 0.83, 21.05]], "largest_force_eV_per_A": 0.041}, "run_times": ["structure search with the learned potential PET-MAD and D3 (14 atoms): 69 s on 16 vCPUs (AMD EPYC).", "r²SCAN+rVV10 relaxation of a slab in our DFT code, 3 runs (6 to 14 atoms): 18 to 26 s each on 16 vCPUs (AMD EPYC, Intel Xeon).", "r²SCAN+rVV10 single point of a slab in our DFT code, 3 runs (6 to 14 atoms): 8 to 23 s each on 16 vCPUs (AMD EPYC)."]}